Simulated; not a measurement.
{"formula": "Co2Te3Se", "space_group": "C2/m", "property": "one free layer's structure and bands, and the energy to peel it off the crystal", "method": {"name": "r²SCAN+rVV10", "program": "dft", "known_error": "In our tests its exfoliation energies lay within the wide scatter of measurements for three crystals and 35% under the one measurement for a fourth, and of gapless layers only graphene has been compared, whose work function it put 0.3 eV too low."}, "notes": ["Energies are for each Å² that the layer has in the crystal.", "The layer's values leave out spin–orbit coupling.", "The shortest contact between the crystal's layers is Te–Te.", "The layer was relaxed with about 14 Å of vacuum between its images, keeping its symmetry, and wasn't tested for distortions or unstable vibrations. Its cell is converged to about 0.3% by its stress, with any steps made between relaxations in fixed cells.", "The space group and the ground state are the bulk crystal's, as are the sizes of the errors in the later notes, though their warnings about the method hold for the layer too."], "values": {"exfoliation_energy_meV_per_Å2": 34.6, "exfoliation_energy_meV_per_atom": 135, "exfoliation_energy_without_relaxing_the_layer_meV_per_Å2": 44.5, "layer_band_gap_eV": 0.0, "layer_states_at_fermi_level_per_eV_per_atom": 0.47, "layer_work_function_eV": 5.14, "layer_magnetic_order": "none", "layer_thickness_between_outermost_nuclei_Å": 3.4, "layer_strain_when_freed_percent": {"least": -5.5, "greatest": -3.8}, "layer_spacing_in_the_crystal_Å": 5.49, "shortest_contact_between_layers_Å": 3.49}, "structure": {"free_layer": {"layer_group_in_its_standard_setting": "p2_1/m11", "cell": {"a": 3.536, "b": 12.005, "gamma": 90.0}, "columns": ["element", "x", "y", "height_Å"], "atoms": [["Co", 0.75, 0.1365, -0.099], ["Co", 0.25, 0.3644, -0.039], ["Co", 0.75, 0.6356, 0.039], ["Co", 0.25, 0.8635, 0.099], ["Te", 0.25, 0.2064, -1.702], ["Te", 0.75, 0.4629, -1.443], ["Te", 0.75, 0.9525, -1.387], ["Te", 0.25, 0.0475, 1.387], ["Te", 0.25, 0.5371, 1.443], ["Te", 0.75, 0.7936, 1.702], ["Se", 0.25, 0.7066, -1.279], ["Se", 0.75, 0.2934, 1.279]], "relaxed_in": "r²SCAN+rVV10"}, "bulk_crystal": {"cell": {"a": 12.623, "b": 3.677, "c": 12.698, "beta": 119.6}, "sites": [["Co", "4i", 0.2473, 0, 0.3687], ["Co", "4i", 0.2483, 0, 0.867], ["Te", "4i", 0.1298, 0, 0.4846], ["Te", "4i", 0.1326, 0, 0.984], ["Te", "4i", 0.3806, 0, 0.7709], ["Se", "4i", 0.3583, 0, 0.2635]], "relaxed_in": "r²SCAN+rVV10", "starting_structure": "a calculated one from the Alexandria database"}}, "ground_state": {"method": "r²SCAN+rVV10", "program": "dft", "energy_above_hull_meV_per_atom": 40, "magnetic_order": "none"}, "run_times": {"this_property": ["r²SCAN+rVV10 single point, 13 runs (12 atoms): from 18 s (75 k-points, cell with vacuum) to 98 s (900 k-points) on 16 vCPUs, summing to 11 min.", "r²SCAN+rVV10 relaxation in a fixed cell, 9 runs (12 atoms, 75 k-points, cell with vacuum): from 20 s (5 steps) to 42 s (10 steps) on 16 vCPUs (AMD EPYC), summing to 4.1 min.", "r²SCAN+rVV10 single point with band energies (12 atoms, 80 k-points, bands at 107 k-points, cell with vacuum): 44 s on 16 vCPUs (AMD EPYC).", "Together these used 4.2 vCPU-hours."]}}